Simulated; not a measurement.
{"formula": "Na6Si3OS8", "space_group": "P2_1/c", "property": "relaxed structure and ground state", "method": {"name": "LDA", "program": "dft", "in_general": "The crystal is relaxed with density functional theory in a plane-wave PAW code, using LDA, the local density approximation, with spin. DFT starts from a learned potential's guess (PET-MAD or PET-OMat) where that lies near the starting structure, and from the starting structure too where the guess goes far. A few collinear magnetic orders are tried wherever a moment survives, and the relaxation keeps the starting symmetry unless such an order lowers it. All this is at 0 K, for perfectly ordered crystals, without zero-point energy, spin–orbit coupling, a Hubbard U or long-range dispersion forces.", "caveats": ["Its PAW files were made for PBE, and in tests two programs' LDA formation energies typically differed by 0.01 eV per atom, and by 0.02 in oxides."]}, "structure": {"cell": {"a": 6.645, "b": 14.074, "c": 17.078, "beta": 112.73}, "sites": [["Na", "4e", 0.0099, 0.0753, 0.0902], ["Na", "4e", 0.0642, 0.6502, 0.8598], ["Na", "4e", 0.1056, 0.189, 0.33], ["Na", "4e", 0.276, 0.0613, 0.529], ["Na", "4e", 0.345, 0.5058, 0.2921], ["Na", "4e", 0.4597, 0.1702, 0.9876], ["Si", "4e", 0.1951, 0.6422, 0.651], ["Si", "4e", 0.3068, 0.6432, 0.1238], ["Si", "4e", 0.4818, 0.234, 0.1735], ["O", "4e", 0.1888, 0.7438, 0.1292], ["S", "4e", 0.083, 0.5379, 0.1221], ["S", "4e", 0.1041, 0.1129, 0.8422], ["S", "4e", 0.1968, 0.2471, 0.0664], ["S", "4e", 0.2413, 0.6789, 0.3401], ["S", "4e", 0.2907, 0.557, 0.5722], ["S", "4e", 0.4013, 0.1405, 0.2587], ["S", "4e", 0.4202, 0.6369, 0.027], ["S", "4e", 0.449, 0.6242, 0.7772]], "relaxed_in": "LDA", "starting_structure": "a measured one from the Crystallography Open Database", "before_relaxation": {"space_group": "P2_1/c", "cell": {"a": 6.801, "b": 14.341, "c": 17.514, "beta": 112.29}, "sites": [["Na", "4e", 0.0116, 0.0765, 0.0881], ["Na", "4e", 0.0699, 0.6512, 0.8616], ["Na", "4e", 0.1075, 0.186, 0.327], ["Na", "4e", 0.2742, 0.0625, 0.5278], ["Na", "4e", 0.3455, 0.5009, 0.2918], ["Na", "4e", 0.4573, 0.1704, 0.9873], ["Si", "4e", 0.1939, 0.6462, 0.6509], ["Si", "4e", 0.3045, 0.6436, 0.1243], ["Si", "4e", 0.4916, 0.2331, 0.1772], ["O", "4e", 0.186, 0.7423, 0.1277], ["S", "4e", 0.0889, 0.539, 0.1229], ["S", "4e", 0.0972, 0.1156, 0.8424], ["S", "4e", 0.2138, 0.2475, 0.0738], ["S", "4e", 0.2456, 0.6774, 0.3407], ["S", "4e", 0.2883, 0.5613, 0.5746], ["S", "4e", 0.4139, 0.1415, 0.2609], ["S", "4e", 0.4199, 0.6358, 0.0308], ["S", "4e", 0.4365, 0.6293, 0.7738]]}}, "values": {"volume_Å3_per_atom": 20.46, "density_g_per_cm3": 2.23, "formation_energy_eV_per_atom": -1.255, "band_gap_eV": 3.42, "least_direct_gap_eV": 3.5, "magnetic_order": "none"}, "measured": ["The calculation began from the structure of COD 7044187 (Wu et al., Dalton Trans., 2017, doi:10.1039/C7DT03125D)."], "notes_on_the_results": {"notes": ["Relaxed Na₆Si₃OS₈: space group P2_1/c, 72 atoms in the primitive cell, 20.46 Å³ per atom, 2.23 g/cm³", "Neighbours: Na1 and Na4 have 6 S at 2.73 to 3.22 Å [NaS₆ octahedron, uneven bonds, angles 66 to 102°]. Na2 has 6 S at 2.75 to 3.38 Å [1 more S at 3.79 Å]. Na3 has 1 O at 2.44 Å, 5 S at 2.75 to 3.24 Å and 2 Si at 3.20 Å. Na5 has 6 S at 2.67 to 2.88 Å [NaS₆ octahedron, angles 75 to 106°]. Na6 has 5 S at 2.77 to 2.87 Å [distorted NaS₅ square pyramid]. Si1 and Si2 have 1 O at 1.64 Å and 3 S at 2.07 to 2.19 Å [SiOS₃ tetrahedron, angles 104 to 117°]. Si3 has 4 S at 2.07 to 2.18 Å [SiS₄ tetrahedron, angles 104 to 119°]. O has 2 Si at 1.64 Å (152° apart) and 1 Na at 2.44 Å. S1 and S4 have 1 Si at 2.09 Å and 5 Na at 2.74 to 2.93 Å. S2 and S7 have 1 Si at 2.07 to 2.08 Å and 5 Na at 2.67 to 3.24 Å. S3 and S5 have 1 Si at 2.07 to 2.08 Å and 4 Na at 2.73 to 2.89 Å. S6 has 2 Si at 2.18 and 2.19 Å (104° apart) and 3 Na (1 at 2.77, 1 at 2.88 and 1 at 3.18 Å). S8 has 2 Si at 2.14 and 2.18 Å (104° apart) and 3 Na (1 at 2.81, 1 at 3.22 and 1 at 3.38 Å). The shortest Si–Si distance is 3.19 Å and Na–Na 3.44 Å.", "Formation energy: −1.255 eV per atom, from bcc Na (space group Im-3m), Si (space group Fd-3m), O₂ molecules and orthorhombic S₈ (space group Fddd).", "Magnetism: no moments survive from a start with parallel spins.", "Band gap (LDA): 3.42 eV, indirect, from the zone-boundary point k = (0.5, 0, 0) to Γ. The least direct gap is 3.50 eV, at the zone-boundary point k = (0.5, 0, 0). Here k is in the reciprocal axes of the conventional cell."]}, "run_times": {"this_calculation": ["The learned potential PET-MAD, first guess at the structure, which DFT may not use (72 atoms): 26 s on 4 vCPUs (AMD EPYC).", "LDA single point, 2 runs (72 atoms): 17 s (8 k-points, spin-polarised) and 21 s (36 k-points) on 16 vCPUs (AMD EPYC).", "LDA relaxation (72 atoms, 8 k-points, 8 steps): 24 s on 16 vCPUs (AMD EPYC).", "LDA single point with band energies, 3 runs (72 atoms, 8 k-points): from 48 s (bands at 35 k-points) to 1.7 min (bands at 28 k-points) on 16 vCPUs, summing to 3.3 min.", "Together these used 71 vCPU-minutes."]}}